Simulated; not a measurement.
{"formula": "Rb2Ca2US6", "space_group": "C2/m", "property": "effective masses", "method": {"name": "r²SCAN+rVV10 without spin–orbit coupling or phonons, as the bare bands' conductivity masses, averaged over each edge's carriers at 300 K", "program": "The DFT code and BoltzTraP2 26.3.1"}, "notes": ["A carrier's mass is the harmonic mean over directions.", "The distance to the next band is the least at one k-point, among the states within 0.1 eV of the edge.", "A density-of-states mass gives the effective density of states at 300 K, and can lie under the conductivity mass where a band isn't parabolic.", "Values are capped at 50 mₑ. A heavier mass is only rough, and the interpolation's noise can make it far too light.", "In reality an actinide's 5f bands are much changed by spin–orbit coupling and by correlation, which are left out, so the figures for any edge that is made of them are only a rough guide.", "Coordinates of k are in the reciprocal axes of the conventional cell.", "The remaining notes are on the crystal's structure and ground state.", "The gap in r²SCAN+rVV10 is typically 20 to 30% too narrow, by our tests.", "With spin–orbit coupling a gap in r²SCAN+rVV10 is usually too narrow, so it needn't be nearer the real one than the gap without."], "caution": "Some of these results are doubtful; see the notes after them.", "values": {"electron_mass_mₑ": "over 50", "electron_masses_by_direction_mₑ": {"along a": "over 50", "along b": "over 50", "normal to the ab plane": "over 50"}, "electron_density_of_states_mass_mₑ": 32, "effective_density_of_conduction_states_at_300_K_per_cm3": 4.6e+21, "conduction_bottom_at": "zone-boundary point k = (0.5, 0.5, −0.5)", "distance_to_the_next_conduction_band_eV": 0.3, "hole_mass_mₑ": 2.5, "hole_masses_by_direction_mₑ": {"along b": 1.9, "at 7° from the normal to the bc plane": 2.3, "at 7° from c": 4.8}, "hole_density_of_states_mass_mₑ": 3.3, "effective_density_of_valence_states_at_300_K_per_cm3": 1.5e+20, "valence_top_at": "zone-boundary point k = (0, 1, 0)", "distance_to_the_next_valence_band_eV": 0.2}, "structure": {"cell": {"a": 6.992, "b": 11.95, "c": 8.062, "beta": 107.68}, "sites": [["Rb", "4g", 0, 0.1753, 0], ["Ca", "4h", 0, 0.3343, 0.5], ["U", "2c", 0, 0, 0.5], ["S", "4i", 0.2361, 0, 0.3111], ["S", "8j", 0.2188, 0.1529, 0.6895]], "relaxed_in": "r²SCAN+rVV10", "starting_structure": "a calculated one from the Alexandria database"}, "ground_state": {"method": "r²SCAN+rVV10", "program": "dft", "energy_above_hull_meV_per_atom": 45, "magnetic_order": "none"}, "notes_on_the_results": {"notes": ["The conduction band comes within 0.02 eV of its bottom at the zone-boundary point k = (0, 1, 0) too.", "Electrons, whose edge lies at the zone-boundary point k = (0.5, 0.5, −0.5): 280 mₑ along a, 340 along b and 8000 normal to the ab plane, with a harmonic mean of 460. Their band comes within 0.02 eV of that edge at the zone-boundary point k = (0, 1, 0), where the gap counts as direct. Their density-of-states mass, with all bands and valleys, is 32.2 mₑ. At the edge's own wavevector, the next band lies 0.43 eV higher. Among the states within 0.1 eV of the edge, that vertical distance falls to about 0.30 eV.", "With spin–orbit coupling the conduction bottom is at Γ, so the electrons' masses may differ from these.", "The gap of these bands, 1.31 eV, is well under HSE06's with spin–orbit coupling, 2.30, so their edges may be other states than the real ones, or have other shapes."], "on_the_method": {"known_error": "We have no test on bands as narrow as its electrons', whose masses depend strongly on the functional, and whose real carriers often hop as small polarons."}}, "run_times": {"this_property": ["r²SCAN+rVV10 single point with band energies, 5 runs (11 atoms, 30 k-points): from 10 s (bands at 95 k-points) to 74 s (bands at 293 k-points) on 16 vCPUs (Intel Xeon), summing to 2.5 min.", "BoltzTraP2, band interpolation and Boltzmann transport (11 atoms, 7 bands, 407 irreducible k-points): 7 s on 4 vCPUs (AMD EPYC).", "Together these used 41 vCPU-minutes."]}}